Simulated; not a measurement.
{"formula": "SrH2", "space_group": "Pnma", "property": "relaxed structure and ground state", "method": {"name": "r²SCAN", "program": "dft", "in_general": "The crystal is relaxed with density functional theory in a plane-wave PAW code, using r²SCAN, a meta-GGA functional, with spin. DFT starts from a learned potential's guess (PET-MAD or PET-OMat) where that lies near the starting structure, and from the starting structure too where the guess goes far. A few collinear magnetic orders are tried wherever a moment survives, and the relaxation keeps the starting symmetry unless such an order lowers it. All this is at 0 K, for perfectly ordered crystals, without zero-point energy, spin–orbit coupling, a Hubbard U or long-range dispersion forces."}, "structure": {"cell": {"a": 6.347, "b": 3.842, "c": 7.301}, "sites": [["Sr", "4c", 0.2393, 0.25, 0.1119], ["H", "4c", 0.3551, 0.25, 0.4281], ["H", "4c", 0.473, 0.25, 0.8224]], "relaxed_in": "r²SCAN", "starting_structure": "a measured one, of the deuterated compound, from the Crystallography Open Database", "before_relaxation": {"space_group": "Pnma", "cell": {"a": 6.361, "b": 3.857, "c": 7.303}, "sites": [["Sr", "4c", 0.2393, 0.25, 0.1105], ["H", "4c", 0.37, 0.25, 0.42], ["H", "4c", 0.45, 0.25, 0.83]]}}, "values": {"volume_Å3_per_atom": 14.84, "density_g_per_cm3": 3.34, "formation_energy_eV_per_atom": -0.661, "cohesive_energy_eV_per_atom": 2.82, "band_gap_eV": 3.65, "least_direct_gap_eV": 4.36, "magnetic_order": "none"}, "measured": ["Measured at 293 K: a = 6.361 Å, b = 3.857 Å and c = 7.303 Å (European Journal of Solid State and Inorganic Chemistry 33, 453, 1996; COD 4030810). That crystal had deuterium in place of hydrogen. The relaxed volume is 0.6% smaller. In the measured cell, the relaxed fractional coordinates put every atom but H within 0.01 Å of its measured place, and every H within 0.16 Å."], "notes_on_the_results": {"notes": ["Relaxed SrH₂: space group Pnma, 12 atoms in the primitive cell, 14.84 Å³ per atom, 3.34 g/cm³", "Neighbours: Sr has 9 H at 2.42 to 2.81 Å. H1 has 4 Sr (3 at 2.42 and 1 at 2.46 Å). H2 has 5 Sr (1 at 2.58, 2 at 2.69 and 2 at 2.81 Å). The shortest Sr–Sr distance is 3.76 Å.", "DFT ends in this structure both from the starting structure and from a learned potential's guess.", "Formation energy: −0.661 eV per atom, from fcc Sr (space group Fm-3m, ferromagnetic in r²SCAN, unlike the real metal; the moments lower it by about 8 meV per atom) and H₂ molecules.", "Magnetism: no moments survive from a start with parallel spins.", "Band gap (r²SCAN): 3.65 eV, indirect, from Γ to a point near k = (0.46, 0.37, 0). The least direct gap is 4.36 eV, at a point near k = (0, 0, 0.29). Here k is in the reciprocal axes of the conventional cell."]}, "run_times": {"this_calculation": ["r²SCAN single point, 3 runs (12 atoms): from 6 s (54 k-points, spin-polarised) to 7 s (224 k-points) on 4 vCPUs (AMD EPYC), summing to 20 s.", "r²SCAN relaxation, 2 runs (12 atoms): 7 s (45 k-points, 4 steps) and 8 s (54 k-points, 5 steps) on 4 vCPUs (AMD EPYC).", "r²SCAN single point with band energies, 2 runs (12 atoms, 54 k-points): 6 s (bands at 31 k-points) and 9 s (bands at 88 k-points) on 4 vCPUs (AMD EPYC).", "Together these used 3.3 vCPU-minutes."]}}